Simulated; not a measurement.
{"subject": "Diffusion of one Hf adatom on Si(111), with one F on each top Si atom", "series": ["Adatoms on Si(111), with one F on each top Si atom, in which the adatom changes"], "substrate": "The cell has F₉H₉Si₅₄ and one adatom, in 11.53 × 11.53 Å at 120°, and is 25.6 Å high. The slab was cut from the bulk crystal, with 3 bilayers and an H-capped back. The lowest bilayer and its H are held. Its lattice constants are r²SCAN+rVV10's. The full, ordered layer is an idealised ending. The clean slab was relaxed in each semilocal method, also from one random shake, which found nothing lower by over 0.02 eV.", "method": {"r²SCAN+rVV10": "Plane-wave PAW in the DFT code, with a cutoff of 570 eV (the middle of a smooth one), 2 × 2 k-points centred on Γ, Gaussian smearing of 0.01 eV extrapolated to zero, and a dipole correction. Spin is collinear, with a free moment. Each site and saddle is converged to 0.03 eV/Å on DFT's own forces, and each saddle's DFT curvature along its path is negative or nearly zero, unless a doubt says otherwise. Forces had an SCF tolerance of 1e-6 eV an atom, which is looser than the default. Each energy had the default, and the program's search for lower electronic states.", "rev-vdW-DF2": "Converged in the same way in the same cell, with a cutoff of 510 eV. r²SCAN+rVV10's points didn't give its barriers, so it had a search of its own, from those paths.", "PBEsol": "Converged in the same way in the same cell, with a cutoff of 510 eV. r²SCAN+rVV10's points didn't give its barriers, so it had a search of its own, from those paths.", "HSE06+D3(BJ)": "Single points on r²SCAN+rVV10's structures, at 510 eV, with the search for lower electronic states. D3 has its published weights, under which its coefficients can jump along a path, so the barriers are HSE06's without it. Only each route's highest saddle was repeated.", "search": "The learned potential PET-MAD-S v1.6.0 and then PET-OMat-S v1.0.0, corrected to this case's 55 r²SCAN+rVV10 points, proposed the structures. From 8 unlike places it found 1 site and traced 2 paths between sites. Exchange with the surface's atoms isn't covered. Every energy here is DFT's, but which sites a saddle joins, and the stability of each point in other directions, rest on that corrected potential. Two uncorrected potentials also relaxed starts on and between the surface's caps. DFT tried 2 proposals of theirs, which gave a site under the lowest until then. One more round let routes stop at minima beneath the surface that lie above the lowest site, and gave no clearly lower route on the corrected potential.", "left_out": "The energies have no zero-point or thermal part, and no spin–orbit coupling. The cell is neutral, and the surface has no defects but those named."}, "known_errors": ["Against 87 measured barriers on flat faces, mostly of metals, r²SCAN+rVV10's median error is 26% (0.08 eV), more often too high than too low, which misses our mark of 20%. Between cases that share an adatom or a substrate and differ by over 0.1 eV, it has the right order in 169 of 186 pairs, with a mean error of 47% of the mean difference. The measurements have errors too, and those of different laboratories sometimes differ severalfold. Only 9 of them aren't on metals (Ge(001), Si(001), TiO2(110), graphene), and there the median error is 31% (0.09 eV), or 26% in PBEsol.", "Against 26 measured adsorption energies of metal atoms, nearly all on metals, r²SCAN+rVV10's median error is 26% (0.53 eV; always guessing the measured median gives 15%), and it binds too strongly in 21. That misses our mark of 10%.", "A harder search from other starts, begun on another potential, was made for 19 random cases of this sort (4 slower ones, on the less symmetric faces above all, had not ended, and may do worse). It changed 1 of 18 barriers by over 0.03 eV (+0.12 eV), and 3 more had a value in only one of the searches. Rearranged structures are only met by chance, and it met one over 0.1 eV below the usual search's lowest in 4 of those cases. In one its lowest site was 0.1 eV (3%) lower.", "Thicker or wider slabs of this sort weren't tried with an adatom."], "meanings": "An adsorption energy is from the clean slab and the free atom, and is negative where the atom binds. A barrier for hopping is the highest saddle on the lowest route that was found from the adatom's lowest site to a copy of it, less that site's energy. A structure counts as rearranged, and not as a site, if an atom of the slab has left its place, or if the adatom lies over 2 Å below where it would touch the slab from above (by covalent radii). The capping F isn't counted in that height, so a site may lie between the caps or under them. At a site no such F has come off the slab.", "doubts": ["Some of these results are doubtful; see the notes after them."], "energies_eV": {"adsorption energy": {"r²SCAN+rVV10": -2.616, "HSE06+D3(BJ)": -2.391}, "adsorption energy in the rearranged structure": {"r²SCAN+rVV10": -7.309}}, "not_found": ["r²SCAN+rVV10 has no barrier for hopping in the easiest direction, as the paths that were tried lead down into a rearranged structure.", "rev-vdW-DF2 has no barrier for hopping in the easiest direction, as the starts that were followed sank or reacted on the learned potential. That is no proof that DFT has no site on the surface.", "PBEsol has no barrier for hopping in the easiest direction, as the starts that were followed sank or reacted on the learned potential. That is no proof that DFT has no site on the surface."], "agreement_between_methods": ["The adsorption energy spans 0.225 eV among these 2 methods, or 9% of their mean size.", "They agree on the sign of each energy that more than one of them gives."], "sites_and_saddles_in_r²SCAN+rVV10": {"lowest site": {"nearest_neighbours_A": "2 F at 2.06, 1 Si at 2.82, 1 Si at 2.92, 1 Si at 2.93", "height_over_the_clean_slab's_outermost_atom_A": 0.33, "most_displaced_atom_of_the_slab": "Si, by 0.24 Å", "adatom's_Hirshfeld_moment_muB": 0.79, "cell's_moment_muB": 0.5, "atoms_around_the_adatom_A": "Hf 0.00 0.00 0.00; F -2.03 -0.08 -0.32; F 2.03 -0.09 -0.32; Si 0.00 1.05 -2.61; Si -1.97 -0.13 -2.16; Si 1.97 -0.13 -2.16; F 0.00 3.31 -0.34; F 0.00 -3.40 -0.33; Si 0.00 3.29 -1.96; Si 0.00 -3.40 -1.95; Si -1.93 -2.35 -2.74; Si 1.93 -2.35 -2.74"}, "rearranged structure": {"energy_over_the_lowest_site_eV": -4.693, "nearest_neighbours_A": "1 F at 1.86, 1 F at 1.87, 1 F at 2.37, 1 Si at 2.73, 1 Si at 2.74", "height_over_the_clean_slab's_outermost_atom_A": 0.47, "most_displaced_atom_of_the_slab": "F, by 3.21 Å, with its neighbours 1 Hf at 1.87 Å", "adatom's_Hirshfeld_moment_muB": 0.0, "highest_filled_and_lowest_empty_level_at_the_sampled_k_points_from_the_vacuum_eV": {"r²SCAN+rVV10": [-6.35, -5.18]}, "atoms_around_the_adatom_A": "Hf 0.00 0.00 0.00; F 0.00 -1.74 0.66; F -0.01 0.94 1.62; F 0.00 2.29 -0.61; Si -1.90 -0.45 -1.92; Si 1.90 -0.45 -1.91; Si 0.00 0.50 -3.02; Si 0.00 2.70 -2.25; F 0.00 -4.11 -0.47"}}, "clean_surface": {"band_edges_on_a_Γ_centred_3x3_mesh_from_the_vacuum_eV": {"r²SCAN+rVV10": [-6.69, -5.53], "HSE06+D3(BJ)": [-7.07, -5.48]}, "the_same_at_the_k_points_of_the_adatom's_runs,_which_can_miss_the_edges": {"r²SCAN+rVV10": [-6.69, -5.53], "HSE06+D3(BJ)": [-7.07, -5.47]}}, "free_atom": {"moment_muB": {"r²SCAN+rVV10": 2.0, "rev-vdW-DF2": 2.0, "PBEsol": 2.0, "HSE06+D3(BJ)": 2.0}}, "notes_on_the_results": {"doubts": ["The search met a structure in which the atom has gone beneath the surface, or displaced or reacted with its atoms, and which is 4.69 eV lower in r²SCAN+rVV10. So any barriers are those of a metastable adatom, and the barrier to that structure, which wasn't calculated, may be lower.", "In r²SCAN+rVV10 the lowest site has partly filled or nearly touching levels, so the energy and moment there may depend on the cell and the k-mesh, and no polaron was sought.", "In HSE06+D3(BJ) the lowest site has partly filled or nearly touching levels, so the energy and moment there may depend on the cell and the k-mesh, and no polaron was sought."]}, "run_times": ["r²SCAN+rVV10 relaxation of a clean slab (72 atoms): 74 s on 16 vCPUs (AMD EPYC).", "search for sites and paths on the learned potential PET-MAD-S v1.6.0 (73 atoms): 171 s on 8 vCPUs (AMD EPYC).", "r²SCAN+rVV10 single points that steer the search in the DFT code, 6 runs (73 atoms): 19 to 40 s each on one H100.", "search for sites and paths on the learned potential PET-OMat-S v1.0.0, corrected to the DFT points so far, 16 runs (73 atoms): 35 to 459 s each on 8 vCPUs (AMD EPYC, Intel Xeon).", "r²SCAN+rVV10 points that settle a minimum, and its search for lower states, in the DFT code, 4 runs (73 atoms): 28 to 178 s each on one H100.", "search for sites between the caps, on the learned potential PET-MAD-S v1.6.0 (73 atoms): 79 s on 16 vCPUs (AMD EPYC).", "search for sites between the caps, on the learned potential PET-OMat-S v1.0.0 (73 atoms): 80 s on 16 vCPUs (AMD EPYC).", "r²SCAN+rVV10 points that settle a saddle, and its search for lower states, in the DFT code, 4 runs (73 atoms): 61 to 121 s each on one H100.", "r²SCAN+rVV10 single point of a clean slab, with the search for lower states, in the DFT code (72 atoms): 52 s on 16 vCPUs (AMD EPYC).", "r²SCAN+rVV10 states of a free atom in the DFT code (1 atoms): 61 s on 8 vCPUs (AMD EPYC).", "r²SCAN+rVV10 single point of a clean slab, for its band edges, in the DFT code (72 atoms): 9 s on one H200.", "rev-vdW-DF2 relaxation of a clean slab, 2 runs (72 atoms): 16 to 64 s each on 16 vCPUs (AMD EPYC).", "rev-vdW-DF2 single point of a clean slab, with the search for lower states, in the DFT code (72 atoms): 41 s on 16 vCPUs (AMD EPYC).", "rev-vdW-DF2 states of a free atom in the DFT code (1 atoms): 42 s on 8 vCPUs (AMD EPYC).", "rev-vdW-DF2 points that settle a minimum, and its search for lower states, in the DFT code, 2 runs (73 atoms): 24 to 52 s each on one H100.", "rev-vdW-DF2 single points that steer the search in the DFT code (73 atoms): 20 s on one H100.", "PBEsol relaxation of a clean slab, 2 runs (72 atoms): 12 to 57 s each on 16 vCPUs (AMD EPYC).", "PBEsol single point of a clean slab, with the search for lower states, in the DFT code (72 atoms): 44 s on 16 vCPUs (AMD EPYC).", "PBEsol states of a free atom in the DFT code (1 atoms): 37 s on 8 vCPUs (AMD EPYC).", "PBEsol points that settle a minimum, and its search for lower states, in the DFT code, 3 runs (73 atoms): 39 to 117 s each on one H100.", "PBEsol single points that steer the search in the DFT code, 2 runs (73 atoms): 14 s each on one H100.", "HSE06+D3(BJ) single point of a clean slab, with the search for lower states, in the DFT code (72 atoms): 25 s on one H200.", "HSE06+D3(BJ) states of a free atom in the DFT code (1 atoms): 104 s on 8 vCPUs (AMD EPYC).", "HSE06+D3(BJ) single point of a clean slab, for its band edges, in the DFT code (72 atoms): 13 s on one H200.", "HSE06+D3(BJ) single points, with the search for lower states, in the DFT code (73 atoms): 56 s on one H100."]}